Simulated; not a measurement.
{"formula": "Mg2AuGa2", "space_group": "C2/m", "property": "electric field gradients and quadrupole couplings", "method": {"name": "r²SCAN", "program": "dft", "known_error": "These runs use's own PAW data, which differ from the ground state's."}, "notes": ["The gradients are for atoms at rest. Vzz is the tensor's principal value of largest size. A coupling is the size of eQVzz/h, for the isotope's tabulated quadrupole moment Q (Stone, IAEA, INDC(NDS)-0833, 2021). A site's number counts its element's sites in the structure's order.", "Spin–orbit coupling is left out, which can move the gradients at and beside Au. In our tests it moved some heavy elements' by next to nothing, and Bi's in Bi₂Se₃ by over half."], "caution": "Some of these results are doubtful; see the notes after them.", "values": {"sites": {"Mg1": {"Vzz_1e21_V_per_m2": -0.82, "asymmetry": 0.35, "isotope": "25Mg", "quadrupole_coupling_size_MHz": 3.97, "highest_NQR_line_MHz": 1.16}, "Mg2": {"Vzz_1e21_V_per_m2": -1.44, "asymmetry": 0.52, "isotope": "25Mg", "quadrupole_coupling_size_MHz": 6.93, "highest_NQR_line_MHz": 1.98}, "Au": {"Vzz_1e21_V_per_m2": -20.0, "asymmetry": 0.84, "Vzz_axis": "towards a neighbouring Ga", "isotope": "197Au", "quadrupole_coupling_size_MHz": 265, "highest_NQR_line_MHz": 147}, "Ga1": {"Vzz_1e21_V_per_m2": 4.18, "asymmetry": 0.39, "isotope": "69Ga", "quadrupole_coupling_size_MHz": 17.3, "highest_NQR_line_MHz": 8.86}, "Ga2": {"Vzz_1e21_V_per_m2": 6.97, "asymmetry": 0.31, "isotope": "69Ga", "quadrupole_coupling_size_MHz": 28.8, "highest_NQR_line_MHz": 14.6}}}, "structure": {"cell": {"a": 12.749, "b": 3.643, "c": 8.478, "beta": 109.28}, "sites": [["Mg", "4i", 0.1446, 0, 0.4899], ["Mg", "4i", 0.1449, 0, 0.9064], ["Au", "4i", 0.2422, 0, 0.2437], ["Ga", "4i", 0.42, 0, 0.8457], ["Ga", "4i", 0.4593, 0, 0.3445]], "relaxed_in": "r²SCAN", "starting_structure": "a calculated one from the Alexandria database"}, "ground_state": {"method": "r²SCAN", "program": "dft", "energy_above_hull_meV_per_atom": 22, "magnetic_order": "none"}, "notes_on_the_results": {"notes": ["By Löwdin's projections in the DFT code, Au's d orbitals hold 9.69 electrons, and dxy + dx²−y² − (dxz + dyz)/2 − dz² is +0.08, with z along the axis of Vzz. These counts move charge from anions to cations, so they compare only between sites with like neighbours, and to about 0.03 electron. A positive imbalance makes Vzz more positive, but uneven p orbitals, which aren't counted, often outweigh it.", "The gradient at Au is less sure than the known error says. Those of linear gold(I) were 11 to 38% too small, and those of square-planar gold(III) up to 1.9 mm/s off, most of all where the measured one is near zero.", "At Mg1, Mg2, Ga1 and Ga2, a coarser mesh of k-points may change the gradient by up to a quarter, or by 0.04 × 10²¹ V/m² where it is small.", "Where the asymmetry is near 1, Vzz's sign and axis say little."]}, "run_times": {"this_property": ["r²SCAN single point with electric field gradients (10 atoms, 2,304 k-points): 69 s on 16 vCPUs (Intel Xeon).", "r²SCAN single point with electric field gradients on a coarser k-mesh as a check (10 atoms, 1,120 k-points): 3.0 min on 4 vCPUs (Intel Xeon).", "r²SCAN single point (10 atoms, 480 k-points): 14 s on 16 vCPUs (AMD EPYC).", "Together these used 34 vCPU-minutes."]}}